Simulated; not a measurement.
{"formula": "BiPdPtO6", "space_group": "P-31c", "property": "plasma frequency and Fermi velocity", "method": {"name": "r²SCAN", "program": "The DFT code and BoltzTraP2 26.3.1", "known_error": "In our tests on 28 metals, its plasma frequencies missed the measured ones by 13% in the median and were mostly too high, most of all in the magnets Fe and FeSn, at 1.7 and 2.6 times the measured."}, "notes": ["BoltzTraP2 interpolated the bands from 6214 irreducible k-points. The sums over the Fermi surface are at 300 K, without spin–orbit coupling. The plasma frequency is Drude's, unscreened. All electrons are taken to have one mean free path λ, which isn't calculated. Correlations that make electrons heavier are left out."], "structure": {"cell": {"a": 5.231, "c": 9.441}, "sites": [["Bi", "2b", 0, 0, 0], ["Pd", "2c", "1/3", "2/3", 0.25], ["Pt", "2d", "2/3", "1/3", 0.25], ["O", "12i", 0.0004, 0.3632, 0.6354]], "relaxed_in": "r²SCAN", "starting_structure": "a calculated one from the Alexandria database"}, "values": {"plasma_frequency_eV": 2.39, "rms_fermi_velocity_1e5_m_per_s": 3.5, "resistivity_times_mean_free_path_1e-16_ohm_m2": 32.6, "lowest_plasma_frequency_eV": 1.89, "highest_plasma_frequency_eV": 3.15, "resistivity_times_mean_free_path_along_best_axis_1e-16_ohm_m2": 19.9, "resistivity_times_mean_free_path_along_worst_axis_1e-16_ohm_m2": 47.9}, "ground_state": {"method": "r²SCAN", "program": "dft", "energy_above_hull_meV_per_atom": 39, "magnetic_order": "none"}, "notes_on_the_results": {"notes": ["The plasma frequency is 1.89 eV in the ab plane and 3.15 along c, with a root mean square of 2.39. On their own k-mesh, these sums have 0.22 states per eV and atom at the Fermi level.", "The resistivity times λ is 47.9 × 10⁻¹⁶ Ω m² in the ab plane and 19.9 along c, with a harmonic mean of 32.6.", "The remaining notes are on the crystal's structure and ground state.", "Spin–orbit coupling takes the ground state's density of states at the Fermi level from 0.23 to 0.27 per eV per atom."]}, "run_times": {"this_property": ["r²SCAN single point with band energies, 16 runs (18 atoms, 320 k-points): from 10 s (bands at 50 k-points) to 63 s (bands at 1,243 k-points) on 16 vCPUs (AMD EPYC), summing to 8.6 min.", "BoltzTraP2, band interpolation and Boltzmann transport, 5 runs (18 atoms): from 2 s (4 bands, 50 irreducible k-points) to 30 s (5 bands, 2,238 irreducible k-points) on 4 vCPUs (AMD EPYC), summing to 45 s.", "BoltzTraP2, band interpolation and Boltzmann transport (18 atoms, 5 bands, 6,214 irreducible k-points): 2.5 min on 32 vCPUs (Intel Xeon).", "Together these used 3.7 vCPU-hours."]}}